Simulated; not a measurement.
{"formula": "SrCaMnTiO6", "space_group": "Pma2", "property": "altermagnetism and spin splitting", "method": {"name": "r²SCAN+U (U = 1.7 eV on Mn and 1.4 eV on Ti)", "program": "dft", "known_error": "Its classing of a given order agreed with a second analysis for all 137 antiferromagnets in our tests, so it is as sure as the calculated order and structure."}, "notes": ["The remaining notes are on the crystal's structure and ground state.", "In our tests on oxides, the gap in r²SCAN with a U missed measured ones by 0.5 eV on average, and was about as often too wide as too narrow.", "r²SCAN+U can choose the wrong magnetic order, or give one to a crystal that really has none."], "caution": "Some of these results are doubtful; see the notes after them.", "values": {"is_altermagnet": false, "largest_spin_moment_within_a_sphere_μB": 2.53, "best_other_order_less_best_altermagnet_meV_per_magnetic_atom": -0.2}, "structure": {"cell": {"a": 5.401, "b": 5.431, "c": 7.605}, "sites": [["Sr", "2c", 0.25, 0.2466, 0], ["Ca", "2c", 0.25, 0.2539, 0.488], ["Mn", "2c", 0.25, 0.7519, 0.2488], ["Ti", "2c", 0.25, 0.7517, 0.7399], ["O", "2a", 0, 0, 0.2218], ["O", "2a", 0, 0, 0.7679], ["O", "2b", 0, 0.5, 0.2851], ["O", "2b", 0, 0.5, 0.7106], ["O", "2c", 0.25, 0.704, 0.0021], ["O", "2c", 0.25, 0.8141, 0.4901]], "relaxed_in": "r²SCAN+U (U = 1.7 eV on Mn and 1.4 eV on Ti)", "starting_structure": "a calculated one from the Materials Project"}, "ground_state": {"method": "r²SCAN+U", "program": "dft", "energy_above_hull_meV_per_atom": 30, "magnetic_order": "antiferromagnetic"}, "notes_on_the_results": {"notes": ["In the calculated order, spins are opposed in all of the Mn–Mn pairs at 3.81 Å and in all at 3.84 Å. The real crystal's pattern can be another.", "It isn't an altermagnet, since a translation takes one spin's atoms to the other's, which makes the two spins' bands the same at every k-point. Of the orders that were searched, the best altermagnet lies within 0.5 meV per Mn of it, which is too close to rank. That compares the best order of each sort on the structure and k-points of the search's rougher runs, and so leaves out what each gains by relaxing. The two oppose about the same shares of the near pairs of spins, so a list of orders by those shares may show them as one.", "The remaining notes are on the crystal's structure and ground state.", "Another structure of this formula, one from the Materials Project in space group P2_1, lies 19 meV per atom below the crystal."]}}